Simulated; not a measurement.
{"formula": "Cs2VI5Cl", "space_group": "Cm", "property": "band gap", "method": {"name": "HSE06, without phonons or spin–orbit coupling", "program": "dft", "known_error": "In our tests on 44 magnetic insulators of 3d metals, HSE06 missed the measured gap, mostly an edge of absorption, by 0.7 eV on average, and was usually too wide."}, "notes": ["The least direct gap is taken within one spin.", "Spin–orbit coupling, which is left out, may narrow or close this gap.", "In our tests on 207 iodides, it took 0.2 eV off the gap in the median, and up to 0.5.", "HSE06's band edges were sought on its k-mesh, at points where the ground state's bands lie at or near their edges, and where its own levels pointed to a narrower gap. So a place that symmetry doesn't fix is usually taken from those bands, and is only rough.", "HSE06 can hold up moments and open a false gap in a compound that is really a metal, as many with one d electron or a mixed valence are.", "HSE06 with spin–orbit coupling isn't set up here for magnets.", "Coordinates of k are in the reciprocal axes of the conventional cell.", "The remaining notes are on the crystal's structure and ground state.", "r²SCAN+U+rVV10 can choose the wrong magnetic order, or give one to a crystal that really has none.", "With a U, an order of the d orbitals can distort a crystal far more than it really does."], "caution": "The crystal's structure or ground state is in some doubt; see the notes after the results.", "values": {"band_gap_eV": 0.18, "gap_type": "indirect", "valence_top_at": "Γ", "conduction_bottom_at": "near k = (0.83, 0, −0.67)", "least_direct_gap_eV": 0.28, "least_direct_gap_at": "near k = (0.07, 0, −0.3)", "band_gap_with_spin_orbit_eV": null, "sizes_of_the_largest_moments_within_atomic_spheres_μB": {"V": 1.55, "I": 0.21}}, "structure": {"cell": {"a": 10.722, "b": 11.826, "c": 7.608, "beta": 133.26}, "sites": [["Cs", "4b", 0, 0.2377, 0], ["V", "2a", 0.4682, 0, 0.4718], ["I", "2a", 0.2647, 0, 0.9856], ["I", "2a", 0.7227, 0, 0.977], ["I", "2a", 0.7474, 0, 0.4995], ["I", "4b", 0.4937, 0.2332, 0.4932], ["Cl", "2a", 0.248, 0, 0.4526]], "relaxed_in": "r²SCAN+U+rVV10 (U = 1 eV on V)", "starting_structure": "a calculated one from the Alexandria database"}, "ground_state": {"method": "r²SCAN+U+rVV10", "program": "dft", "energy_above_hull_meV_per_atom": 74, "band_gap_eV": 0.0, "band_gap_with_spin_orbit_eV": 0.0, "magnetic_order": "ferromagnetic", "kind_of_order_is_decided_in_this_method": false}, "notes_on_the_results": {"notes": ["Both edges belong to the majority spin.", "The remaining notes are on the crystal's structure and ground state.", "The crystal's relaxation began in space group I4mm with 9 atoms in the primitive cell, and didn't keep that symmetry.", "The magnetic order is undecided, since the lowest states are too close to rank with confidence.", "The crystal comes out as a metal with its U, which suits insulators: a U favours moments, and an order of charges or orbitals that would open a gap can be missed.", "Spin–orbit coupling takes the ground state's density of states at the Fermi level from 0.31 to 0.65 per eV per atom. So large a change may come from a sharp peak, and is then unreliable."]}, "run_times": {"this_property": ["HSE06 single point with band energies, 4 runs (9 atoms, 48 k-points, spin-polarised): from 2.7 min (bands at 9 k-points) to 3.3 min (bands at 17 k-points) on 16 vCPUs (Intel Xeon), summing to 11 min.", "HSE06 single point with band energies (9 atoms, 48 k-points, bands at 10 k-points, spin-polarised): 90 s on 32 vCPUs (AMD EPYC).", "PBEsol+U single point, 6 runs (9 atoms, 8 k-points, spin-polarised): 8 to 21 s each on 4 vCPUs (Intel Xeon), summing to 80 s.", "PBEsol+U search for the lowest filling of the orbitals (9 atoms, 8 k-points, spin-polarised, light settings): 91 s on 4 vCPUs (Intel Xeon).", "Together these used 4.0 vCPU-hours."]}}